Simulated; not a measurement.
{"material": "amorphous Al₆₇Zr₂₇Nb₆ oxide", "nominal_atomic_percent": {"Al": 24.86, "Nb": 2.23, "O": 62.89, "Zr": 10.02}, "how_its_cells_were_made": "The learned potential PET-MAD-S 1.6 cooled 6 melts of about 100 atoms (starting temperature 3600 to 3800 K) at 79 to 84 K/ps, with its pressure corrected to DFT's, to 45% of their starting temperature, and then to 300 K in a few ps. VASP, in r²SCAN+rVV10 without spin, then relaxed each glass's atoms and volume at 0 K. Springs kept the hot anions from pairing. So fast a quench leaves more disorder than a real glass has, and the composition may really crystallise or unmix.", "cell": "Number 1 of 6. One cell's values scatter about the glass's.", "atoms_in_the_cell": {"Al": 24, "Nb": 2, "O": 61, "Zr": 10}, "structure": {"method": "A learned potential's quench, last relaxed in r²SCAN+rVV10 by our DFT code.", "cubic_cell_side_angstrom": 10.257, "positions_angstrom": {"Al": [[9.71, 10.1, 1.57], [8.81, 4.29, 8.4], [6.51, 3.79, 6.16], [1.56, 1.21, 6.39], [9.81, 2.75, 3.06], [5.49, 2.09, 9.32], [1.81, 7.34, 5.98], [5.83, 1.36, 4.92], [2.92, 0.89, 9.13], [3.93, 2.85, 3.75], [0.17, 7.48, 2.34], [5.51, 9.12, 9.8], [1.39, 4.46, 6.84], [6.9, 2.12, 2.09], [1.29, 4.8, 3.86], [5.68, 6.67, 4.44], [3.06, 7.15, 2.99], [4.09, 7.47, 8.23], [4.05, 2.79, 6.93], [8.44, 7.48, 0.28], [8.39, 4.72, 1.01], [6.17, 5.99, 9.98], [2.43, 8.84, 0.28], [5.43, 4.95, 2.18]], "Nb": [[6.92, 8.77, 6.66], [1.84, 2.59, 0.98]], "O": [[1.54, 6.26, 2.79], [10.17, 0.58, 6.76], [8.21, 4.34, 6.68], [5.5, 3.31, 2.76], [1.08, 7.75, 0.67], [3.08, 1.35, 7.29], [6.25, 0.96, 3.26], [0.38, 8.27, 6.43], [6.46, 5.18, 5.03], [1.8, 9.62, 8.86], [8.34, 3.24, 2.11], [1.35, 1.99, 9.52], [3.81, 2.66, 9.69], [6.72, 7.68, 10.24], [5.68, 0.04, 6.06], [9.71, 4.25, 4.32], [8.74, 2.45, 8.24], [9.51, 7.46, 9.13], [8.1, 9.63, 7.77], [2.03, 4.47, 0.33], [0.94, 2.87, 6.3], [4.02, 1.03, 4.27], [9.45, 6.17, 1.21], [8.15, 0.69, 1.83], [1.9, 10.2, 5.24], [4.87, 0.47, 9.14], [9.61, 3.89, 10.2], [0.2, 4.96, 8.06], [9.77, 7.36, 4.05], [8.04, 9.55, 4.76], [5.68, 8.5, 8.08], [9.76, 1.47, 4.31], [5.61, 3.1, 7.8], [3.95, 8.23, 9.83], [8.75, 8.51, 1.67], [6.94, 5.51, 1.56], [9.59, 10.24, 10.01], [5.05, 8.97, 3.63], [3.09, 8.1, 6.95], [2.78, 0.35, 0.64], [4.77, 5.16, 0.58], [0.18, 1.58, 1.59], [4.92, 2.94, 5.42], [5.73, 9.79, 1.21], [3.12, 8.58, 1.99], [7.17, 7.23, 3.68], [7.68, 5.17, 9.48], [2.41, 6.35, 8.81], [4.54, 6.15, 3.17], [0.48, 9.35, 2.81], [5.32, 7.7, 5.77], [2.72, 7.81, 4.55], [7.26, 2.29, 5.47], [3.05, 4.15, 7.34], [1.3, 5.7, 5.62], [0.94, 3.64, 2.44], [7.98, 7.22, 6.42], [2.77, 3.98, 4.29], [3.27, 2.17, 2.18], [5.06, 5.99, 8.52], [6.8, 2.27, 0.23]], "Zr": [[0.72, 5.95, 9.86], [3.9, 9.33, 5.39], [10.14, 9.5, 4.77], [3.6, 4.71, 9.27], [8.95, 1.91, 10.19], [4.11, 0.1, 2.29], [10.14, 9.22, 8.25], [8.49, 6.03, 4.92], [7.06, 9.22, 2.92], [9.16, 2.36, 6.09]]}}, "density": {"method": "The volume that VASP's r²SCAN+rVV10 gave after the learned potential's quench.", "known_error": "It was 4% from the measured density (root mean square) in 45 oxide glasses and dense films.", "g_per_cm3": 4.19}, "thermal_conductivity": {"method": "Calculated by the harmonic theory of Allen and Feldman, in r²SCAN+rVV10 without spin, by our plane-wave PAW DFT code. That relaxed the cell's atoms again at its volume, to 0.003 eV/Å, and found its force constants by perturbation theory, at 500 eV and Γ. They were interpolated to 4×4×4 wavevectors, with the long-ranged forces of the Born charges. A mode's diffusivity sums its couplings to the others by the heat flux, and we gave that sum's delta function a Gaussian's standard deviation of 1.4 meV, which is four spacings of the lower half of the modes. The modes have Bose–Einstein statistics, and the structure is frozen at every temperature. Anharmonicity, the long free paths of sound waves, any electrons' heat and a film's interfaces are left out.", "known_error": "It usually reads low, and it failed its check on films. For about 55 bulk oxide glasses at room temperature, it gave a median 0.8 of the measured value, and 0.65 to 1.1 for eight in ten. About a quarter of those were measured as diffusivities, which we multiplied by our own heat capacities. For 19 oxide and nitride films the median was 0.8 too, but that range was 0.5 to 1.6, and it predicted the changes between one laboratory's films no better than assuming none. In–Zn and In–Ga–Zn oxides read 0.45 to 0.75, and no oxide of Hf or Zr could be checked. Other temperatures are nearly unchecked, and the cold values can be much lower still, as Si₃N₄'s was at 100 K.", "at_300_k_w_per_m_k": 1.21, "along_x_y_and_z_at_300_k_w_per_m_k": [1.24, 1.24, 1.14], "by_temperature_w_per_m_k": {"100 K": 0.481, "150 K": 0.747, "200 K": 0.951, "250 K": 1.1, "300 K": 1.21, "400 K": 1.35, "500 K": 1.43, "600 K": 1.47}}, "dielectric_response": {"method": "Perturbation theory in r²SCAN+rVV10 by our DFT code, on a shifted 2×2×2 mesh, with the ions' part from the harmonic modes at Γ. One soft mode can dominate that part in a cell.", "known_error": "These weren't themselves checked against measurements. In 356 oxide cells both constants were a median 2% above those of a method in VASP, whose static constant erred by about 25% against measured oxides. That one was 1.6 to 1.8 times too high for five of nine films with much La or Zr, and only 0.4 to 0.6 of the four highest measured constants, those of Nb₂O₅, SrTa₂O₆, LaLuO₃ and a bismuth borate.", "electronic_dielectric_constant": 3.66, "static_dielectric_constant": 15.5, "mean_born_charges_e": {"Al": 2.93, "Nb": 5.5, "O": -2.14, "Zr": 4.91}}, "run_times": ["r²SCAN+rVV10 relaxation, perturbation theory with a field and Allen–Feldman sums in our DFT code (97 atoms): 320 s on 16 vCPUs (AMD EPYC)."]}